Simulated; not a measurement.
{"film": "amorphous In–Ga oxide (In:Ga = 1:2)", "defect": "an oxygen vacancy", "method": "Plane-wave PAW DFT in VASP 6.6.1, with the potentials In_d, Ga_d_GW, Zn, O and H, at 450 eV, in a periodic amorphous cell of about 72 metal atoms, made self-consistent at the one k-point (¼, ¼, ¼). Each run begins with a rough one in PBEsol, which in a charged cell gives a BRMIX warning, as it starts from neutral atoms. Every run is a single point at a structure that r²SCAN relaxed in our DFT code, in a cell that a learned potential had quenched. A defect's structure is a minimum from a search about one site. It needn't be the lowest there, nor its charge the stable one. The cell has one defect for about 100 O, and a uniform background cancels any charge. Its O are matched to the perfect film's by the least movement, which also names any vacant site, and a distance from the defect is from the nearest of that site and its H. r²SCAN and LAK are meta-GGAs, and HSE06 is a screened hybrid. A quadrupole coupling, as NMR sees it, is C_Q = eQV_zz/h, where V_zz is the largest principal value in size of the electric field gradient at the nucleus, with the atoms at rest and no spin. η is that tensor's asymmetry, from 0 to 1, and near 1 the sign of C_Q means little. Q is 2.85783 for ²H, −25.58 for ¹⁷O, 772 for ¹¹⁵In, 107 for ⁷¹Ga and 122 for ⁶⁷Zn, in mb (Pyykkö, Mol. Phys. 116, 1328, 2018), the last good to 8%. The cores are frozen, so their polarisation is left out. The atoms described are any H, any hydroxyl's O, the nearest metal to any H on metal and, where electrons are trapped, the nearby metal or pair of metals whose spheres gain most s electrons in r²SCAN. Beside an H, those must also match the metals that hold the electrons in our DFT code. If that leaves no O or no metal, the most changed one is added, which is that within 4 Å whose 1s level the defect moves most, up or down. In, Ga and Zn count as bonded to O within 2.65, 2.35 and 2.5 Å, and to H within 2.45, 2.2 and 2.25, and H to O within 1.3.", "film's_making": "The film is modelled by 8 cubic, periodic and stoichiometric cells of 180 atoms, with no surface and no hydrogen of their own. A learned potential cooled each from a melt, at 10 K/ps from 1,900 to 700 K, at no pressure. r²SCAN relaxed the cells to zero pressure, though a cube keeps a shear stress of about 1 GPa, and aged them: it put a vacancy (neutral, and +2) or a proton at each O, or a hydride beside each metal atom, relaxed, undid that and relaxed again, and kept any form that was over 0.04 eV lower with no O–O or metal–metal bond. A wider search can still find lower ones. A sputtered or ALD film isn't made so, and its structure may differ.", "known_errors": "Against PySCF's r²SCAN with all electrons in 11 small molecules, the gradients at In, Ga and Zn were on average 10 to 12% too small with the usual potentials, and 2 to 4% with semicore ones, which free the next s and p shells. With either they were about 4% too small at O, and 3% too large at H. In four cells of amorphous InGaZnO₄, semicore potentials raised In's by 10%, Ga's by 9% and Zn's by 4%. No value here is corrected for that. In five defects' cells with the usual potentials, a cutoff of 600 eV or four k-points moved an element's in r²SCAN by under 1% on average. No larger cell was tried, and no second code has repeated a film.", "lab_check": "Against seven measured couplings of Zn, Ga and O in crystalline oxides and hydroxides, r²SCAN's median miss was 20%, which misses our bar of 15%, LAK's 20% and HSE06's 18%. r²SCAN's were 20 to 26% too small at three Ga, 43% at the one Zn, and up to 17% too large at three O. With semicore potentials, which we tried afterwards, its median miss was 18%. We found none at In or H, or in a film.", "series": "Quadrupole couplings: oxygen vacancies in amorphous In–Ga oxide (In:Ga = 1:2)", "cell": {"name": "cell 4, site 93", "atoms_with_no_defect": "In24 Ga48 O108", "side_Å": 13.1, "film's_density_g/cm³": 5.82}, "charge": "+2", "metals_about_the_vacant_site_in_the_perfect_film": "InGa2", "atoms_within_4_Å_of_the_defect_or_described_below,_by_their_numbers_in_this_cell,_xyz_in_Å": "the vacant site: 0.00 0.00 0.00; Ga 43: 1.56 1.40 -0.45; O 161: 2.13 -0.05 1.00; Ga 56: 1.01 -1.29 1.79; O 78: -0.06 0.17 2.55; O 106: 0.45 2.44 0.73; Ga 54: -0.65 1.85 2.06; O 134: 0.68 1.81 -2.12; O 169: -2.44 -1.40 -0.78; O 141: 0.15 -1.79 -2.45; O 171: 1.33 -2.76 0.45; O 155: 2.69 0.23 -1.57; In 6: -3.23 0.29 0.11; O 110: -2.41 1.71 1.48; Ga 67: 1.85 -1.00 -2.65; O 76: -0.54 -2.41 2.35; Ga 35: 0.81 -3.13 -1.32; In 7: -1.86 -2.87 0.73; O 75: -2.85 -1.12 1.73; O 89: 3.14 2.36 0.10", "about_this_form": ["The perfect film here is a lower form of the cell, to which the search for this defect led.", "The film doesn't go back once this defect is undone, so its changes include a lasting rearrangement."], "nuclei": [{"nucleus": "¹⁷O of atom 134", "is": "the most changed O within 4 Å", "neighbours_(and_how_many_O_each_metal_has)": "Ga at 1.86 Å (5 O), Ga at 1.93 Å (5 O), In at 2.44 Å (6 O)", "from_the_defect_Å": 2.87, "in_the_perfect_film": "Ga at 1.84 Å (4 O), Ga at 1.88 Å (5 O), In at 2.23 Å (6 O)", "moved_from_there_Å": 0.29, "in_the_perfect_film_in_r²SCAN": {"C_Q_MHz": 5.58, "η": 0.32}, "C_Q_MHz": {"r²SCAN": 5.48, "LAK": 5.06, "HSE06": 5.71}, "η": {"r²SCAN": 0.39, "LAK": 0.41, "HSE06": 0.39}}, {"nucleus": "¹¹⁵In of atom 6", "is": "the most changed metal within 4 Å", "neighbours": "O at 2.04, 2.07, 2.14, 2.18 and 2.38 Å; nearest metal Ga at 2.91 Å", "from_the_defect_Å": 3.25, "in_the_perfect_film": "O at 2.05, 2.10, 2.11, 2.12 and 2.22 Å; nearest metal Ga at 3.18 Å", "moved_from_there_Å": 1.11, "in_the_perfect_film_in_r²SCAN": {"C_Q_MHz": -248, "η": 0.65}, "C_Q_MHz": {"r²SCAN": 427, "LAK": 420, "HSE06": 450}, "η": {"r²SCAN": 0.62, "LAK": 0.63, "HSE06": 0.63}}], "other_atoms_within_4_Å": {"columns": "the atom (and its neighbours), its distance from the defect in Å, C_Q in MHz in the perfect film in r²SCAN, the same here in r²SCAN, LAK and HSE06, and η here in r²SCAN", "rows": ["Ga 43 (5 O, was 4 O) 2.15 16.0 24.9 25.0 25.8 0.24", "O 161 (Ga3, was InGa2) 2.36 5.31 6.48 6.10 6.68 0.47", "Ga 56 (5 O) 2.42 -20.7 -18.6 -18.7 -19.3 0.81", "O 78 (In2Ga2) 2.55 -2.65 -3.59 -3.42 -3.71 0.30", "O 106 (Ga3, was InGa2) 2.58 3.39 6.32 5.97 6.49 0.66", "Ga 54 (4 O) 2.84 10.8 14.3 14.5 14.8 0.78", "O 169 (In2Ga) 2.92 5.82 5.08 4.82 5.23 0.30", "O 141 (InGa2) 3.04 5.89 6.05 5.73 6.21 0.33", "O 171 (Ga3) 3.10 6.07 6.22 5.90 6.38 0.22", "O 155 (InGa2) 3.12 4.98 6.13 5.83 6.30 0.66", "O 110 (InGa2) 3.30 4.26 4.11 3.91 4.26 0.92", "Ga 67 (4 O) 3.38 18.3 19.1 19.1 19.6 0.74", "O 76 (In2Ga2) 3.41 4.11 -3.29 -3.21 -3.31 0.58", "Ga 35 (5 O) 3.49 21.5 19.6 19.6 20.3 0.76", "In 7 (5 O, was 6 O) 3.50 142 137 135 143 0.21", "O 75 (In4) 3.52 -2.09 2.40 2.34 2.43 0.79", "O 89 (In2Ga2) 3.93 -2.75 -1.75 -1.70 -1.81 0.83"]}, "run_times": ["r²SCAN ground state, with core levels and field gradients, in VASP, 2 runs (179 to 180 atoms): 645 to 759 s each on 16 vCPUs (AMD EPYC).", "LAK ground state, with core levels and field gradients, in VASP (179 atoms): 924 s on 16 vCPUs (AMD EPYC).", "HSE06 ground state, with core levels and field gradients, in VASP (179 atoms): 3,529 s on 16 vCPUs (Intel Xeon)."]}